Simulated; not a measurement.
{"formula": "Au4In2Sn", "space_group": "R-3m", "property": "Bader charges", "method": {"name": "r²SCAN, with Bader's analysis of the density", "program": "our DFT code", "known_error": "In our tests on over 100 crystals, our DFT code's and VASP's mean charges of an element differed by 0.01 e in the median, and by about 0.3 e at most, in perchlorates, where our DFT code's match a calculation with all the electrons."}, "notes": ["Sites are numbered by element in the order of the structure's list, and are given only where an element's atoms differ by 0.05 e or more.", "A Bader charge is not an oxidation state: in a salt it's usually smaller, and in an alloy it also counts how the atoms share the space.", "Our own script averages the atoms' charges, and gives any maximum of the density on a bond between two like atoms of a non-metal or metalloid to those atoms.", "Electrons between the atoms, as in an electride, count as an atom's unless the density has a maximum there.", "The values leave out spin–orbit coupling."], "caution": "The crystal's structure or ground state is in some doubt; see the notes after the results.", "values": {"mean_charges_e": {"Au": -0.6, "In": 0.81, "Sn": 0.79}, "charges_of_unlike_sites_e": {"Au1": -0.45, "Au2": -0.75}, "mean_basin_volumes_Å3": {"Au": 24.5, "In": 18.4, "Sn": 19.9}}, "structure": {"cell": {"a": 3.738, "c": 38.387}, "sites": [["Au", "6c", 0, 0, 0.1431], ["Au", "6c", 0, 0, 0.3815], ["In", "6c", 0, 0, 0.2364], ["Sn", "3a", 0, 0, 0]], "relaxed_in": "r²SCAN", "starting_structure": "a calculated one from the Alexandria database"}, "ground_state": {"method": "r²SCAN", "program": "our DFT code", "energy_above_hull_meV_per_atom": 75, "magnetic_order": "none"}, "notes_on_the_results": {"notes": ["The remaining notes are on the crystal's structure and ground state.", "The crystal's relaxation moved far from the starting structure."]}, "run_times": {"this_property": ["Our DFT code, r²SCAN single point with Bader charges (7 atoms, 675 k-points): 26 s on 4 vCPUs (Intel Xeon)."]}}